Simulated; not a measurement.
{"title": "On GaF₃(01-12) at its fivefold site, Hhfac hands one hfac to one Ga atom, and leaves with one of the surface's halogen atoms", "sort": "barrier of a ligand exchange", "process": "A model of a step in thermal atomic layer etching. Materials and reagents are varied systematically, so this pair needn't be a known or workable etch.", "equation": "F* + Hhfac → hfac* + HF", "notation": "A star marks what is bound to the surface. Each gas is the one written molecule, though some would condense or form dimers, as those of Al and Ga do strongly. hfac is hexafluoroacetylacetonate.", "surface": "GaF₃(01-12) at its fivefold site. The reacting atom is one of the top Ga atoms, chosen for its low coordination. It starts with 5 F as neighbours, of which no F is terminal. Only paths that hand the ligand to that atom were searched.", "series": [{"series": "On fluorides and fluorinated surfaces, Hhfac hands one hfac to a metal atom, and leaves with one of the surface's halogen atoms", "what_changes": "the surface", "here": "GaF₃(01-12) at its fivefold site"}, {"series": "On surfaces of GaF₃, Hhfac hands one hfac to a metal atom, and leaves with one of the surface's halogen atoms", "what_changes": "the face or the site", "here": "GaF₃(01-12) at its fivefold site"}, {"series": "On the fivefold site of the (01-12) face of a trifluoride of corner-sharing octahedra, Hhfac hands one hfac to a metal atom, and leaves with one of the surface's halogen atoms", "what_changes": "the compound", "here": "GaF₃"}, {"series": "On GaF₃(01-12) at its fivefold site, HL hands one L to one Ga atom, and leaves with one of the surface's halogen atoms", "what_changes": "the ligand L", "here": "hfac"}], "method": {"slab": "The slab was cut from the crystal, at r²SCAN+rVV10's lattice, as a stoichiometric and nonpolar one whose ending the learned potential PET-MAD chose. Both its sides were relaxed in r²SCAN+rVV10 before its lowest atoms were held. For this record DFT relaxed all but the 56 held atoms of the slab's 192 (Ga₄₈F₁₄₄), in a periodic cell of 14.21 by 14.21 Å at 86° (2.01 nm²) that is 27.5 Å high.", "dft": "Plane-wave PAW DFT, with a cutoff of 570 eV (around which the plane waves fade out), the Γ point alone, Gaussian smearing of 0.02 eV and a dipole correction. Each gas is one molecule in a box, at the same cutoff. Structures were converged on r²SCAN+rVV10's own forces, to 0.03 eV/Å unless a doubt says otherwise, by our optimiser, in which a learned potential only chooses the next point. Each energy is then a single point with a search for lower electronic states, magnetic ones included. The values in HSE06-D3(BJ), rev-vdW-DF2, RPBE and ωB97M-V are such single points on r²SCAN+rVV10's structures, and not those methods' own minima or saddles. RPBE has no dispersion term, so can put a state that dispersion binds, as it does a large adsorbed molecule, far too high.", "search": "Paths were searched with the potential PET-MAD (PET-MAD-S 1.6, learned from r²SCAN without spin), with D3(BJ) added. From 32 choices of reacting atoms it relaxed 160 poses with the bonds half made, tried to climb from 32 of them to saddles, and drove the bonds from 20 other starts, and found 8 paths, repeats included. The choices were of these sorts: H goes to a terminal F that isn't bonded to that Ga atom; H goes to a bridging F of the same Ga atom; H goes to a bridging F that isn't bonded to that Ga atom. 2 of the lowest paths were then tried in DFT. The record gives one that runs downhill from the gas if there is one, and otherwise the lowest, preferring those without side reactions. Each saddle has a negative curvature in DFT, and was followed down on both sides. A lower path, or another reaction altogether, may exist. Any barrier between the gas and the path's start wasn't searched for in DFT. Where a path's products lie above its saddle, it was ranked mostly by their energy in the potential. The potential also searched for deeper bound states, from about 30 starts in which the ligand had already passed. By the potential, none was deep enough for its rise to the products to exceed the path's largest.", "zero_point_terms": "They are harmonic, from the vibrations of 17 atoms at and around the reacting bonds, with all the others held. None is given for a value whose free molecule isn't wholly among those atoms.", "warnings": "The optimiser's points go through the program's interface for dynamics, which can warn of a trajectory's energy whenever the search jumps to an unrelated structure. A real change of electronic state at a given structure shows against its single point, and is then listed as a doubt."}, "known_errors": ["This sort missed our check against the temperatures at which chlorosilanes begin to exchange Cl for F on fluoride powders, which tests only an order. Over 14 cases, the path's highest point over the free reagent in r²SCAN+rVV10 put 16 of 22 like pairs (73%) in the measured order, where the mark was 75% and chance gives 50%. No other reagent or sort of surface was tested. Si(CH₃)₄, which doesn't react, lay above SiCl₄ on 5 of the 5 fluorides that have both values, where the mark was 5 of 6. No single step's measured barrier was found.", "A search with twice the effort and another seed led DFT to a highest saddle or a product over 0.1 eV lower in 8 of 28 repeated cases (by up to 1.19 eV), and to another sort of outcome in 3. On bare oxides alone, it found a lower one in 4 of 7. A finer k-mesh changed 14 cases' energies by 0.003 eV on average (0.4% of their mean size), and by at most 0.01.", "Molecules and crystals passed our check of the changes between like cases, against measured or tabulated enthalpies, which include the vibrations that these energies lack. r²SCAN+rVV10's mean errors, with their shares of the enthalpies' mean size, were 0.17 eV (5%) for 19 sublimations of halides, 0.10 eV (9%) for 13 gaseous dimers and adducts, 0.31 eV (33%) for 9 gas reactions that each exchange two to four F for Cl (half of it from InF₃ alone) and 0.33 eV (35%) for 4 reactions that form gaseous acetylacetonates. In the first two groups its values mostly lie above the enthalpies. On r²SCAN+rVV10's structures the four shares were 4, 8, 50 and 52% in HSE06-D3(BJ); 11, 10, 39 and 46% in rev-vdW-DF2; 43, 42, 41 and 53% in RPBE; 4, 5, 35 and 24% in ωB97M-V.", "Energies are electronic ones, extrapolated to no smearing, with no zero-point, thermal or entropy terms and no spin–orbit coupling. They hold for this slab and coverage, and the slab's size wasn't varied for this case."], "doubts": ["Some of these results are doubtful; see the notes after them."], "reacting_bonds": {"site_and_mechanism": "H goes to a terminal F that isn't bonded to that Ga atom", "bonds_to_form": ["O194–Ga44", "H193–F182"], "bonds_to_break": ["H193–O206"], "bonds_free_to_break_or_stay": ["F182–Ga46"]}, "outcome": "One saddle was found on the path.", "values": [{"quantity": "barrier", "definition": "The energy of the saddle less that of the adsorbed complex. The path itself starts 0.26 eV above the latter, and no barrier between those two was calculated.", "eV": {"r²SCAN+rVV10": 1.65, "HSE06-D3(BJ)": 1.66, "rev-vdW-DF2": 1.66, "RPBE": 1.8, "ωB97M-V": 1.63}, "agreement": "The slab's 4 methods with dispersion span 0.03 eV, or 2% of r²SCAN+rVV10's value.", "zero_point_term_to_add_eV": {"r²SCAN+rVV10": -0.06}}, {"quantity": "saddle's energy from the gas", "definition": "The energy of the saddle less that of the reactants apart. It's negative where the saddle lies below the gas's level.", "eV": {"r²SCAN+rVV10": -0.08, "HSE06-D3(BJ)": 0.29, "rev-vdW-DF2": 0.37, "RPBE": 1.74, "ωB97M-V": 0.02}, "agreement": "The slab's 4 methods with dispersion disagree on the sign, and span 0.45 eV. RPBE, without dispersion, has the opposite sign to r²SCAN+rVV10."}, {"quantity": "reverse barrier", "definition": "The energy of the saddle less that of the path's end.", "eV": {"r²SCAN+rVV10": 1.17, "HSE06-D3(BJ)": 1.14, "rev-vdW-DF2": 1.11, "RPBE": 1.08, "ωB97M-V": 1.21}, "agreement": "The slab's 4 methods with dispersion span 0.10 eV, or 9% of r²SCAN+rVV10's value.", "zero_point_term_to_add_eV": {"r²SCAN+rVV10": 0.01}}, {"quantity": "adsorption energy", "definition": "The energy of the adsorbed complex less that of the reactants apart. It's negative where the gas binds, before it reacts. Only places near the reacting sites were searched.", "eV": {"r²SCAN+rVV10": -1.72, "HSE06-D3(BJ)": -1.36, "rev-vdW-DF2": -1.29, "RPBE": -0.06, "ωB97M-V": -1.61}, "agreement": "The slab's 4 methods with dispersion agree on the sign, and span 0.43 eV, or 25% of r²SCAN+rVV10's value. RPBE, without dispersion, has the same sign as r²SCAN+rVV10."}, {"quantity": "reaction energy", "definition": "The energy of the products apart less that of the reactants apart. It's negative where the step releases energy. The surface after was relaxed from this path's end, and may not be in its lowest form.", "eV": {"r²SCAN+rVV10": -1.08, "HSE06-D3(BJ)": -0.71, "rev-vdW-DF2": -0.61, "RPBE": 0.7, "ωB97M-V": -1.04}, "agreement": "The slab's 4 methods with dispersion agree on the sign, and span 0.47 eV, or 44% of r²SCAN+rVV10's value. RPBE, without dispersion, has the opposite sign to r²SCAN+rVV10."}, {"quantity": "reaction energy before anything leaves", "definition": "The energy of the path's end less that of the reactants apart.", "eV": {"r²SCAN+rVV10": -1.25, "HSE06-D3(BJ)": -0.84, "rev-vdW-DF2": -0.74, "RPBE": 0.65, "ωB97M-V": -1.19}, "agreement": "The slab's 4 methods with dispersion agree on the sign, and span 0.51 eV, or 41% of r²SCAN+rVV10's value. RPBE, without dispersion, has the opposite sign to r²SCAN+rVV10."}, {"quantity": "desorption energy of what leaves", "definition": "The energy of the products apart less that of the path's end. It includes the surface's relaxation afterwards, and no barrier to it was searched for.", "eV": {"r²SCAN+rVV10": 0.17, "HSE06-D3(BJ)": 0.13, "rev-vdW-DF2": 0.13, "RPBE": 0.05, "ωB97M-V": 0.15}, "agreement": "The slab's 4 methods with dispersion agree on the sign, and span 0.04 eV, or 24% of r²SCAN+rVV10's value. RPBE, without dispersion, has the same sign as r²SCAN+rVV10.", "zero_point_term_to_add_eV": {"r²SCAN+rVV10": -0.03}}], "rate_constants": {"about": "log₁₀ of rates in s⁻¹ over one saddle at one site, by harmonic transition-state theory. Each takes its method's energies, and r²SCAN+rVV10's quantum vibrations of the atoms that the zero-point terms cover, with those under 50 cm⁻¹ raised to that. The spread is that of the methods with dispersion. It isn't the whole error, since tunnelling, other paths, anharmonic motion and the other atoms' entropy are left out. None is given where a barrier is too low for the theory, or from a molecule that the method binds by under 3kT. They haven't been checked against measurements, and aren't rates of growth or etching.", "tables": [{"of": "From the adsorbed complex over the saddle. The molecule can desorb instead, so this doesn't rank gases by how readily they react.", "rates": [{"celsius": 150, "log10_per_second": {"r²SCAN+rVV10": -6.2, "HSE06-D3(BJ)": -6.3, "rev-vdW-DF2": -6.3, "RPBE": null, "ωB97M-V": -6.0}, "spread_in_decades": 0.3}, {"celsius": 250, "log10_per_second": {"r²SCAN+rVV10": -2.5, "HSE06-D3(BJ)": -2.6, "rev-vdW-DF2": -2.6, "RPBE": null, "ωB97M-V": -2.4}, "spread_in_decades": 0.2}, {"celsius": 350, "log10_per_second": {"r²SCAN+rVV10": 0.0, "HSE06-D3(BJ)": -0.1, "rev-vdW-DF2": -0.1, "RPBE": null, "ωB97M-V": 0.1}, "spread_in_decades": 0.2}]}, {"of": "Backwards from the path's end over the saddle. The molecule can desorb instead, so this doesn't rank gases by how readily they react.", "rates": [{"celsius": 150, "log10_per_second": {"r²SCAN+rVV10": -3.0, "HSE06-D3(BJ)": null, "rev-vdW-DF2": null, "RPBE": null, "ωB97M-V": -3.5}}, {"celsius": 250, "log10_per_second": {"r²SCAN+rVV10": -0.4, "HSE06-D3(BJ)": null, "rev-vdW-DF2": null, "RPBE": null, "ωB97M-V": null}}]}]}, "notes": ["Where two minima follow each other on the path, the saddle between them wasn't located. They can differ in conformation or in bonding."], "states": {"about": "All of these are r²SCAN+rVV10's, unless a key names another method. An atom's number is its place in the cell, and a bonded neighbour is any atom within about 1.3 times the sum of the covalent radii, which at a saddle can be a mere contact. Energies count from the surface before the step, with any arriving gas far away. An imaginary wavenumber is from DFT's curvature along a direction that the optimiser's model gave, so its size is a lower limit. Stiff vibrations are the harmonic ones above 1300 cm⁻¹, of the atoms around the reacting bonds alone. A slab's gap and edges are those of the whole thin slab at its k-points, surface states and underside included, so they aren't the material's own. Where a molecule has no bound empty level, its LUMO is a state of its box. The dipole is the whole cell's, and is positive where its positive end is on top.", "in_order": [{"state": "the surface before the step", "is": "a minimum", "lengths_Å": {"F182–Ga46": 1.74}, "bonded_neighbours_Å": {"Ga44": "F173 1.83, F96 1.84, F172 1.84, F171 1.85, F175 1.85", "Ga46": "F182 1.74, F141 1.92, F149 1.94, F171 1.94, F168 1.96, F128 1.96", "F182": "Ga46 1.74"}, "bader_charges_e": {"Ga44": 2.23, "Ga46": 2.22, "F182": -0.72}, "gap_eV": {"r²SCAN+rVV10": 4.49, "HSE06-D3(BJ)": 6.03}, "band_edges_from_the_vacuum_eV": {"r²SCAN+rVV10": {"highest_filled": -10.25, "lowest_empty": -5.76}, "HSE06-D3(BJ)": {"highest_filled": -11.43, "lowest_empty": -5.4}}, "dipole_e_Å": 0.0}, {"state": "the arriving gas", "is": "a molecule of C₅H₂O₂F₆", "lengths_Å": {"H193–O206": 1.01}, "stiff_vibrations_per_cm": [1388, 1543, 1665, 2895], "bonded_neighbours_Å": {"H193": "O206 1.01", "O194": "C195 1.23", "O206": "H193 1.01, C201 1.31"}, "bader_charges_e": {"H193": 0.65, "O194": -1.15, "O206": -1.16}, "homo_lumo_gap_eV": {"r²SCAN+rVV10": 3.76, "HSE06-D3(BJ)": 4.67}}, {"state": "the adsorbed complex", "is": "a minimum off the path, the lowest that was found with the gas whole, which may lie at another site", "energy_eV": -1.72, "lengths_Å": {"H193–O206": 1.01, "O194–Ga44": 1.95, "H193–F183": 1.53}, "stiff_vibrations_per_cm": [1423, 1483, 1616, 2981], "bonded_neighbours_Å": {"Ga44": "F96 1.87, F172 1.88, F171 1.89, F175 1.91, F173 1.93, O194 1.95", "F183": "Ga45 1.79", "H193": "O206 1.01", "O194": "C195 1.26, Ga44 1.95", "O206": "H193 1.01, C201 1.29"}, "bader_charges_e": {"Ga44": 2.24, "F183": -0.74, "H193": 0.68, "O194": -1.22, "O206": -1.18, "sum over the atoms from the gas": 0.08}, "gap_eV": {"r²SCAN+rVV10": 3.19, "HSE06-D3(BJ)": 4.1}, "dipole_e_Å": 0.79}, {"state": "the path's start", "is": "a minimum", "energy_eV": -1.46, "lengths_Å": {"O194–Ga44": 1.94, "H193–F182": 1.51, "H193–O206": 1.01, "F182–Ga46": 1.78}}, {"state": "the saddle", "is": "a saddle", "energy_eV": -0.08, "lengths_Å": {"O194–Ga44": 1.91, "H193–F182": 0.97, "H193–O206": 1.49, "F182–Ga46": 2.21}, "angles_deg": {"O206–H193–F182": 141, "Ga46–F182–H193": 88}, "imaginary_wavenumber_per_cm": 124, "stiff_vibrations_per_cm": [1453, 1602, 3149], "bonded_neighbours_Å": {"Ga44": "F96 1.87, F175 1.88, F172 1.89, F173 1.92, F171 1.92, O194 1.91", "Ga46": "F171 1.86, F141 1.88, F149 1.89, F168 1.92, F128 1.99, F182 2.21", "F182": "H193 0.97, Ga46 2.21", "H193": "F182 0.97", "O194": "C195 1.27, Ga44 1.91", "O206": "C201 1.27"}, "bader_charges_e": {"Ga44": 2.24, "Ga46": 2.24, "F182": -0.73, "H193": 0.73, "O194": -1.24, "O206": -1.24}, "gap_eV": {"r²SCAN+rVV10": 3.08, "HSE06-D3(BJ)": 3.98}, "dipole_e_Å": 0.68}, {"state": "intermediate 1", "is": "a minimum", "energy_eV": -1.2, "lengths_Å": {"O194–Ga44": 1.93, "H193–F182": 0.93, "H193–O206": 2.05, "F182–Ga46": 3.96}, "other_bonds_since_the_reactants": "Ga42–F205 and Ga46–O206 formed"}, {"state": "the path's end", "is": "a minimum", "energy_eV": -1.25, "lengths_Å": {"O194–Ga44": 1.92, "H193–F182": 0.92, "H193–O206": 4.14, "F182–Ga46": 5.39}, "stiff_vibrations_per_cm": [1476, 1634, 4060], "bonded_neighbours_Å": {"Ga44": "F175 1.87, F96 1.88, F172 1.89, F173 1.91, F171 1.92, O194 1.92", "Ga46": "O206 1.86, F171 1.87, F149 1.91, F141 1.92, F168 1.92, F128 1.92", "F182": "H193 0.92", "H193": "F182 0.92", "O194": "C195 1.26, Ga44 1.92", "O206": "C201 1.26, Ga46 1.86"}, "bader_charges_e": {"Ga44": 2.23, "Ga46": 2.24, "F182": -0.73, "H193": 0.73, "O194": -1.22, "O206": -1.25}, "gap_eV": {"r²SCAN+rVV10": 3.29, "HSE06-D3(BJ)": 4.14}, "dipole_e_Å": 1.12, "other_bonds_since_the_reactants": "Ga42–F205 and Ga46–O206 formed"}, {"state": "the surface after the step", "is": "a minimum", "lengths_Å": {"O194–Ga44": 1.92}, "stiff_vibrations_per_cm": [1480, 1634], "bonded_neighbours_Å": {"Ga44": "F175 1.87, F96 1.87, F172 1.89, F173 1.91, F171 1.92, O194 1.92", "Ga46": "O206 1.87, F171 1.87, F149 1.91, F141 1.91, F168 1.92, F128 1.93", "O194": "C195 1.26, Ga44 1.92", "O206": "C201 1.27, Ga46 1.87"}, "bader_charges_e": {"Ga44": 2.23, "Ga46": 2.24, "O194": -1.22, "O206": -1.25}, "gap_eV": {"r²SCAN+rVV10": 3.33, "HSE06-D3(BJ)": 4.19}, "band_edges_from_the_vacuum_eV": {"r²SCAN+rVV10": {"highest_filled": -8.46, "lowest_empty": -5.13}, "HSE06-D3(BJ)": {"highest_filled": -8.99, "lowest_empty": -4.8}}, "dipole_e_Å": 0.81, "other_bonds_since_the_reactants": "Ga42–F205 and Ga46–O206 formed"}, {"state": "the leaving gas", "is": "a molecule of HF", "lengths_Å": {"H193–F182": 0.92}, "stiff_vibrations_per_cm": [4091], "bonded_neighbours_Å": {"F182": "H193 0.92", "H193": "F182 0.92"}, "bader_charges_e": {"F182": -0.72, "H193": 0.72}, "homo_lumo_gap_eV": {"r²SCAN+rVV10": 9.74, "HSE06-D3(BJ)": 10.74}}]}, "structures": {"about": "Positions in Å of the reacting groups and the atoms that hold them, with the vacuum along +z. The minima and saddles are r²SCAN+rVV10's. The slab is periodic in its plane, so two bonded atoms may be printed a cell apart.", "the path's start": "Ga42 4.95 11.33 14.66; Ga44 1.23 7.72 14.99; Ga46 4.77 7.71 15.07; F96 -0.56 7.30 15.27; F128 5.08 7.22 13.22; F141 6.62 7.31 15.38; F149 4.33 5.88 15.43; F168 5.34 9.51 14.59; F171 3.02 8.12 14.52; F172 0.89 9.54 15.32; F173 0.75 8.07 13.14; F175 1.58 5.93 14.52; F182 4.48 8.16 16.77; H193 3.51 9.14 17.39; O194 1.60 7.59 16.89; C195 0.99 7.95 17.93; C196 -0.01 6.94 18.58; F197 -0.72 7.51 19.55; F198 -0.86 6.42 17.70; F199 0.72 5.96 19.12; C200 1.16 9.14 18.64; C201 2.17 10.07 18.50; C202 2.10 11.34 19.36; F203 0.85 11.75 19.53; F204 2.61 11.03 20.57; F205 2.83 12.32 18.85; O206 3.28 10.00 17.85; H207 0.44 9.36 19.41", "the saddle": "Ga42 4.94 11.31 14.73; Ga44 1.26 7.71 14.96; Ga46 4.79 7.70 15.13; F96 -0.53 7.31 15.32; F128 5.10 7.23 13.22; F141 6.63 7.34 15.30; F149 4.19 5.91 15.29; F168 5.35 9.48 14.68; F171 3.09 8.16 14.54; F172 0.93 9.53 15.35; F173 0.77 8.09 13.14; F175 1.57 5.92 14.44; F182 5.17 7.02 17.20; H193 4.80 7.86 17.50; O194 1.83 7.40 16.76; C195 1.57 8.01 17.84; C196 0.49 7.35 18.72; F197 0.11 8.15 19.73; F198 -0.58 7.02 18.02; F199 1.02 6.24 19.26; C200 2.22 9.14 18.33; C201 3.42 9.64 17.83; C202 4.01 10.89 18.51; F203 3.09 11.70 19.01; F204 4.82 10.48 19.51; F205 4.76 11.58 17.63; O206 4.20 9.12 16.98; H207 1.79 9.64 19.18", "the path's end": "Ga42 4.98 11.31 14.75; Ga44 1.24 7.71 14.90; Ga46 4.78 7.74 14.97; F96 -0.54 7.32 15.36; F128 5.11 7.16 13.17; F141 6.61 7.33 15.33; F149 4.32 5.94 15.41; F168 5.35 9.50 14.45; F171 3.04 8.14 14.38; F172 0.93 9.53 15.29; F173 0.70 8.08 13.11; F175 1.57 5.93 14.44; F182 4.68 8.23 20.34; H193 5.39 7.86 20.79; O194 1.90 7.51 16.69; C195 1.83 8.30 17.67; C196 0.47 8.38 18.40; F197 0.62 8.77 19.67; F198 -0.32 9.27 17.79; F199 -0.13 7.20 18.39; C200 2.86 9.13 18.13; C201 4.12 9.10 17.57; C202 5.16 10.15 18.01; F203 4.73 11.02 18.89; F204 6.29 9.60 18.41; F205 5.51 10.90 16.86; O206 4.59 8.27 16.75; H207 2.66 9.82 18.93"}, "notes_on_the_results": {"doubts": ["Another proposed path, which might be lower, came to nothing in DFT. It reacted in another way first.", "The highest saddle lies 1.1 eV above the top of the potential's best path. Either the potential is that far off here, or DFT has lost a lower route.", "The potential also found a route to the products apart with no saddle, whose top it puts at -1.2 eV, so the gas may be able to leave without crossing this one."]}, "run_times": ["search for a molecule's low forms with the learned potential OrbMol-v2, 2 runs (2 to 15 atoms): 16 to 82 s each on 8 vCPUs (AMD EPYC).", "search for the step's paths with the learned potential PET-MAD and D3(BJ) (207 atoms): 5,260 s on 16 vCPUs (AMD EPYC).", "r²SCAN+rVV10 relaxation, with the learned potential PET-MAD choosing the steps, 9 runs (192 to 207 atoms): 59 to 307 s each on 16 vCPUs (AMD EPYC, Intel Xeon).", "r²SCAN+rVV10 single point, with a search for lower electronic states, 13 runs (192 to 207 atoms): 102 to 433 s each on 16 vCPUs (AMD EPYC, AMD EPYC 9755, Intel Xeon).", "r²SCAN+rVV10 relaxation of a molecule in the DFT code, with the learned potential PET-MAD choosing the steps, 3 runs (2 to 15 atoms): 15 to 44 s each on 8 vCPUs (AMD EPYC, Intel Xeon).", "r²SCAN+rVV10 single point of a molecule in the DFT code, with a search for lower electronic states, 4 runs (2 to 15 atoms): 14 to 38 s each on 8 vCPUs (AMD EPYC, AMD EPYC 9755).", "r²SCAN+rVV10 search for saddles and their ends in the DFT code, with the learned potential PET-MAD choosing the steps (207 atoms): 35,406 s on 16 vCPUs (Intel Xeon).", "rev-vdW-DF2 single point of a molecule in the DFT code, with a search for lower electronic states, 3 runs (2 to 15 atoms): 16 to 22 s each on 8 vCPUs (AMD EPYC).", "RPBE single point of a molecule in the DFT code, with a search for lower electronic states, 3 runs (2 to 15 atoms): 6 to 12 s each on 8 vCPUs (AMD EPYC).", "HSE06-D3(BJ) single point of a molecule in the DFT code, with a search for lower electronic states, 2 runs (15 atoms): 17 to 19 s each on one H200.", "ωB97M-V single point of a molecule in the DFT code, with a search for lower electronic states, 2 runs (15 atoms): 18 to 22 s each on one H200.", "HSE06-D3(BJ) single point of a molecule in the DFT code, with a search for lower electronic states, 2 runs (2 atoms): 19 to 27 s each on 8 vCPUs (AMD EPYC, Intel Xeon).", "ωB97M-V single point of a molecule in the DFT code, with a search for lower electronic states, 2 runs (2 atoms): 33 to 66 s each on 8 vCPUs (AMD EPYC).", "rev-vdW-DF2 single point, with a search for lower electronic states, 3 runs (192 to 205 atoms): 66 to 176 s each on 16 vCPUs (AMD EPYC).", "RPBE single point, with a search for lower electronic states, 3 runs (192 to 205 atoms): 50 to 131 s each on 16 vCPUs (AMD EPYC).", "HSE06-D3(BJ) single point, with a search for lower electronic states, 3 runs (192 to 205 atoms): 19 to 29 s each on one H200.", "ωB97M-V single point, with a search for lower electronic states, 3 runs (192 to 205 atoms): 53 to 76 s each on one H200.", "rev-vdW-DF2 single points on 4 structures in the DFT code, with a search for lower electronic states (207 atoms): 451 s on 16 vCPUs (AMD EPYC).", "RPBE single points on 4 structures in the DFT code, with a search for lower electronic states (207 atoms): 1,052 s on 16 vCPUs (Intel Xeon).", "HSE06-D3(BJ) single points on 4 structures in the DFT code, with a search for lower electronic states (207 atoms): 7,011 s on 16 vCPUs (Intel Xeon).", "ωB97M-V single points on 4 structures in the DFT code, with a search for lower electronic states (207 atoms): 291 s on one H100.", "r²SCAN+rVV10 force constants by finite differences in the DFT code, 5 runs (192 to 207 atoms): 1,745 to 4,542 s each on 16 vCPUs (AMD EPYC, Intel Xeon).", "r²SCAN+rVV10 force constants by finite differences in the DFT code, 2 runs (2 to 15 atoms): 27 to 146 s each on 8 vCPUs (AMD EPYC).", "search for bound states with the learned potential PET-MAD and D3(BJ) (207 atoms): 559 s on 16 vCPUs (AMD EPYC).", "search for low forms with the learned potential PET-MAD and D3(BJ) (205 atoms): 3,160 s on 16 vCPUs (AMD EPYC).", "r²SCAN+rVV10 relaxation of a molecule in the DFT code, with the learned potential OrbMol-v2 choosing the steps, 2 runs (2 to 15 atoms): 12 to 27 s each on 16 vCPUs (AMD EPYC).", "r²SCAN+rVV10 single point of a molecule in the DFT code, with a search for lower electronic states (15 atoms): 29 s on 16 vCPUs (AMD EPYC).", "rev-vdW-DF2 single point of a molecule in the DFT code, with a search for lower electronic states (15 atoms): 20 s on 16 vCPUs (AMD EPYC).", "RPBE single point of a molecule in the DFT code, with a search for lower electronic states (15 atoms): 13 s on 16 vCPUs (AMD EPYC)."]}